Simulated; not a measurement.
{"formula": "Ag7S2F2", "space_group": "C2/m", "property": "orbital make-up of the electronic states", "method": {"name": "r²SCAN, with Löwdin's projections of the states", "program": "our DFT code", "known_error": "In our tests on 61 crystals, our DFT code and VASP agreed within 0.05 eV on a centre and 1 point on a share nine times in ten, but another choice of orbitals often changes a share by 10 to 60% of itself, and typically moves a centre by 0.1 eV, or by 0.3 for an early metal's d and 0.7 for a metal's p."}, "notes": ["Our DFT code projects the states on free atoms' orbitals, made orthogonal by Löwdin's method, and our own script averages over energy, so counts and shares are approximate.", "A shell's centre is the mean energy of the middle 80% of its filled states, over all its element's atoms, and its marks are the means around their 10% and 90% points. Its count includes its share of the bonds, so a formally empty shell has one too.", "What a shell has below the lowest energy that is counted, as in the 2s bands of N, O and F, is left out, so its count can be short.", "Energies are from the Fermi level, and states are counted down to −12 eV. A shell may have gaps between its marks, so its centre is a mean and needn't be a level. Weight in a distant band can pull a mark far out, and the centre too.", "Densities of states are of both spins, and are converged to about 5%, except beside narrow peaks and in dips. Those at the Fermi level are averaged over about 0.1 eV, so beside a steep edge they take in its tail.", "The rest of the states lies in shells that aren't named, such as most elements' outer s, or in no orbital, as between the atoms. Most metals' empty p shells aren't projected on, so their neighbours' counts and shares take in part of that weight."], "structure": {"cell": {"a": 10.017, "b": 7.877, "c": 5.459, "beta": 117.03}, "sites": [["Ag", "2a", 0, 0, 0], ["Ag", "4i", 0.4768, 0, 0.2243], ["Ag", "8j", 0.2446, 0.3243, 0.2371], ["S", "4i", 0.2549, 0, 0.3307], ["F", "4h", 0, 0.2091, 0.5]], "relaxed_in": "r²SCAN", "starting_structure": "a calculated one from the Alexandria database"}, "values": {"filled_shells": {"Ag 4d": {"electrons_per_atom": 9.8, "centre_eV": -3.83, "lower_mark_eV": -5.4, "upper_mark_eV": -2.4}, "S 3p": {"electrons_per_atom": 4.9, "centre_eV": -3.75, "lower_mark_eV": -6.3, "upper_mark_eV": -0.9}, "F 2p": {"electrons_per_atom": 5.7, "centre_eV": -3.66, "lower_mark_eV": -5.5, "upper_mark_eV": -2.0}}, "states_at_the_fermi_level_per_eV_per_atom": 0.088, "mean_states_per_eV_per_atom_in_ranges_from_the_fermi_level": {"−1.5 to 0 eV": 0.34, "−0.3 to 0 eV": 0.11, "0 to 0.3 eV": 0.086, "0 to 1.5 eV": 0.11}, "shares_at_the_fermi_level_percent": {"S 3p": 41, "Ag 4d": 20, "F 2p": 2, "the rest": 37}, "states_at_the_fermi_level_per_eV_per_atom_of_its_element": {"Ag 4d": 0.028, "S 3p": 0.2, "F 2p": 0.009}}, "ground_state": {"method": "r²SCAN", "program": "our DFT code", "energy_above_hull_meV_per_atom": 79, "magnetic_order": "none"}, "notes_on_the_results": {"notes": ["Within 1.5 eV of the Fermi level the density of states, per eV and atom and averaged over about 0.1 eV, is highest (0.67) at −1.10 eV. Within 1.5 eV of the Fermi level it is lowest (0.085) at +0.10 eV."]}, "run_times": {"this_property": ["Our DFT code, r²SCAN single point with density of states (11 atoms, 252 k-points, 1,694-point k-mesh for the density of states): 73 s on 16 vCPUs (Intel Xeon)."]}}